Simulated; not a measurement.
{"formula": "La8Zn2Al", "space_group": "C2/m", "property": "orbital make-up of the electronic states", "method": {"name": "r²SCAN, with Löwdin's projections of the states", "program": "our DFT code", "known_error": "In our tests on 61 crystals, our DFT code and VASP agreed within 0.05 eV on a centre and 1 point on a share nine times in ten, but another choice of orbitals often changes a share by 10 to 60% of itself, and typically moves a centre by 0.1 eV, or by 0.3 for an early metal's d and 0.7 for a metal's p."}, "notes": ["Our DFT code projects the states on free atoms' orbitals, made orthogonal by Löwdin's method, and our own script averages over energy, so counts and shares are approximate.", "A shell's centre is the mean energy of the middle 80% of its filled states, over all its element's atoms, and its marks are the means around their 10% and 90% points. Its count includes its share of the bonds, so a formally empty shell has one too.", "In our tests against measurement (in arXiv:1505.05245 and arXiv:2007.11150), r²SCAN put the d states of Zn and Cd 1.6 to 3.2 eV too high.", "Energies are from the Fermi level, and states are counted down to −12 eV, or −17 for La 5d, Zn 3d and Al 3p. A shell may have gaps between its marks, so its centre is a mean and needn't be a level. Weight in a distant band can pull a mark far out, and the centre too.", "Densities of states are of both spins, and are converged to about 5%, except beside narrow peaks and in dips. Those at the Fermi level are averaged over about 0.1 eV, so beside a steep edge they take in its tail.", "The rest of the states lies in shells that aren't named, such as most elements' outer s, or in no orbital, as between the atoms. Most metals' empty p shells aren't projected on, so their neighbours' counts and shares take in part of that weight.", "The d shell of La is wide enough to take in part of the neighbours' states, so its weight in the filled states and at the Fermi level can be too high.", "The f shell of La is empty in the free atom, so its count is mixed in from other states, and its weight in the filled states and at the Fermi level depends much on the projection."], "values": {"filled_shells": {"La 5d": {"electrons_per_atom": 2.4, "centre_eV": -1.07, "lower_mark_eV": -3.1, "upper_mark_eV": -0.2}, "La 4f": {"electrons_per_atom": 0.1, "centre_eV": -0.71, "lower_mark_eV": -2.2, "upper_mark_eV": -0.1}, "Zn 3d": {"electrons_per_atom": 9.9, "centre_eV": -7.16, "lower_mark_eV": -7.2, "upper_mark_eV": -7.1}, "Al 3p": {"electrons_per_atom": 2.1, "centre_eV": -1.3, "lower_mark_eV": -2.0, "upper_mark_eV": -0.4}}, "states_at_the_fermi_level_per_eV_per_atom": 0.96, "mean_states_per_eV_per_atom_in_ranges_from_the_fermi_level": {"−1.5 to 0 eV": 1.14, "−0.3 to 0 eV": 1.05, "0 to 0.3 eV": 1.0, "0 to 1.5 eV": 1.4}, "shares_at_the_fermi_level_percent": {"La 5d": 72, "La 4f": 9, "Al 3p": 5, "the rest": 15}, "states_at_the_fermi_level_per_eV_per_atom_of_its_element": {"La 5d": 0.95, "La 4f": 0.12, "Zn 3d": 0.011, "Al 3p": 0.51}}, "structure": {"cell": {"a": 16.857, "b": 5.423, "c": 8.895, "beta": 121.22}, "sites": [["La", "4i", 0.1, 0, 0.4427], ["La", "4i", 0.1818, 0, 0.9685], ["La", "4i", 0.3598, 0, 0.7995], ["La", "4i", 0.4269, 0, 0.279], ["Zn", "4i", 0.2754, 0, 0.3864], ["Al", "2a", 0, 0, 0]], "relaxed_in": "r²SCAN", "starting_structure": "a calculated one from the Alexandria database"}, "ground_state": {"method": "r²SCAN", "program": "our DFT code", "energy_above_hull_meV_per_atom": 44, "magnetic_order": "none"}, "notes_on_the_results": {"notes": ["Within 1.5 eV of the Fermi level the density of states, per eV and atom and averaged over about 0.1 eV, is highest (2.29) at the upper end of that range. Within 1.5 eV of the Fermi level it is lowest (0.96) at the Fermi level."]}, "run_times": {"this_property": ["Our DFT code, r²SCAN single point with density of states (11 atoms, 245 k-points, 1,521-point k-mesh for the density of states): 93 s on 16 vCPUs (AMD EPYC)."]}}